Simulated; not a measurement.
{"formula": "PtPb", "space_group": "P6_3/mmc", "property": "relaxed structure and ground state", "method": {"name": "revPBE+D3", "program": "dft", "in_general": "The crystal is relaxed with density functional theory in a plane-wave PAW code, using revPBE+D3, with spin. That is revPBE, a GGA functional, with the D3(BJ) correction for dispersion forces. DFT starts from a learned potential's guess (PET-MAD or PET-OMat) where that lies near the starting structure, and from the starting structure too where the guess goes far. A few collinear magnetic orders are tried wherever a moment survives, and the relaxation keeps the starting symmetry unless such an order lowers it. All this is at 0 K, for perfectly ordered crystals, without zero-point energy, spin–orbit coupling or a Hubbard U."}, "values": {"volume_Å3_per_atom": 21.83, "density_g_per_cm3": 15.3, "formation_energy_eV_per_atom": -0.13, "band_gap_eV": 0.0, "magnetic_order": "none"}, "structure": {"cell": {"a": 4.284, "c": 5.494}, "sites": [["Pt", "2a", 0, 0, 0], ["Pb", "2c", "1/3", "2/3", 0.25]], "relaxed_in": "revPBE+D3", "starting_structure": "a calculated one from the Materials Project", "before_relaxation": {"space_group": "P6_3/mmc", "cell": {"a": 4.327, "c": 5.525}, "sites": [["Pt", "2a", 0, 0, 0], ["Pb", "2c", "1/3", "2/3", 0.25]]}}, "notes_on_the_results": {"notes": ["Relaxed PtPb: space group P6_3/mmc, 4 atoms in the primitive cell, 21.83 Å³ per atom, 15.30 g/cm³", "Neighbours: Pt has 2 Pt at 2.75 Å and 6 Pb at 2.83 Å. Pb has 6 Pt at 2.83 Å. The shortest Pb–Pb distance is 3.70 Å.", "Formation energy: −0.130 eV per atom, from fcc Pt (space group Fm-3m) and fcc Pb (space group Fm-3m).", "Magnetism: no moments. No lower state came from starting with parallel spins.", "Band gap (revPBE+D3): none, so it is a metal. The density of states at the Fermi level, averaged over about 0.1 eV, is 0.49 per eV per atom."]}, "run_times": {"this_calculation": ["revPBE+D3 single point, 4 runs (4 atoms): from 4 s (108 k-points, spin-polarised) to 5 s (448 k-points, spin-polarised, light settings) on 4 vCPUs (AMD EPYC), summing to 17 s.", "revPBE+D3 relaxation, 2 runs (4 atoms, 5 steps): 6 s (567 k-points) and 15 s (3,072 k-points) on 4 vCPUs (AMD EPYC).", "revPBE+D3 single point with band energies (4 atoms, 567 k-points, bands at 201 k-points): 7 s on 4 vCPUs (AMD EPYC).", "s-dftd3, D3 dispersion energies at several volumes (4 atoms): 1 s on 4 vCPUs (AMD EPYC).", "Together these used 3.1 vCPU-minutes."]}}